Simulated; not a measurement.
{"formula": "Cd4ZnS5", "space_group": "R3m", "property": "relaxed structure and formation energy", "method": {"name": "r²SCAN", "program": "dft", "known_error": "On compounds other than oxides and halides in our tests, it missed measured formation enthalpies by 0.06 eV per atom and volumes by 1.6% on average. Its competing phases and elements may have used one too. Put on one zero, their energies agreed within 0.13 meV per atom in nine of ten, but about one magnetic run in fifty ended in another state."}, "notes": ["A learned potential took the relaxation's first steps, and DFT finished it. No distortion of lower symmetry was looked for, except any that an order of spins or orbitals brings, so the crystal may be unstable against one.", "The hull is built from a list of measured and predicted phases of these elements, in the same method. Most of those were relaxed by a learned potential and then loosely by DFT, which in a few left the potential's cell as it was.", "A label such as Cd1 counts that element's sites, in the structure's order.", "The formation energy is relative to hcp Cd, hcp Zn and orthorhombic S₈.", "Our list of phases has no other structure of this formula, so none was compared.", "The gap in r²SCAN is typically 20 to 30% too narrow, by our tests."], "values": {"formation_energy_eV_per_atom": -0.82, "energy_above_hull_meV_per_atom": 24, "cohesive_energy_eV_per_atom": 2.87, "band_gap_eV": 1.62, "gap_is_direct": true, "least_direct_gap_eV": 1.62, "density_g_per_cm3": 4.64, "volume_Å3_per_atom": 24.18, "magnetic_order": "none", "dimensions_of_bonding": 3, "is_polar": true, "nearest_neighbours_Å": {"Zn–S": 2.33, "Cd–S": 2.52}, "neighbours": {"Cd1, Cd2, Cd3 and Cd4": "4 S at 2.52 to 2.54 Å [CdS₄ tetrahedron]", "Zn": "4 S (1 at 2.33 and 3 at 2.44 Å) [ZnS₄ tetrahedron, angles 106 to 113°]", "S1, S2 and S4": "4 Cd at 2.53 Å", "S3": "3 Zn at 2.44 Å and 1 Cd at 2.54 Å", "S5": "1 Zn at 2.33 Å and 3 Cd at 2.52 Å"}, "shortest_distances_of_other_pairs_Å": {"Cd–Zn": 3.97}, "lowest_mixture_of_other_formulas": [{"formula": "CdS", "space_group": "P6_3mc", "share_of_atoms": 0.8, "formation_energy_eV_per_atom": -0.81, "structure_is_from": "the Materials Project"}, {"formula": "ZnS", "space_group": "F-43m", "share_of_atoms": 0.2, "formation_energy_eV_per_atom": -0.982, "structure_is_from": "the Materials Project"}], "energy_above_that_mixture_meV_per_atom": 24}, "structure": {"cell": {"a": 4.078, "c": 50.371}, "sites": [["Cd", "3a", 0, 0, 0], ["Cd", "3a", 0, 0, 0.1963], ["Cd", "3a", 0, 0, 0.4019], ["Cd", "3a", 0, 0, 0.5981], ["Zn", "3a", 0, 0, 0.7988], ["S", "3a", 0, 0, 0.0503], ["S", "3a", 0, 0, 0.2465], ["S", "3a", 0, 0, 0.4524], ["S", "3a", 0, 0, 0.6484], ["S", "3a", 0, 0, 0.8449]], "relaxed_in": "r²SCAN", "before_relaxation": {"source": "a calculated one from the Alexandria database", "space_group": "R3m", "cell": {"a": 4.115, "c": 50.752}, "sites": [["Cd", "3a", 0, 0, 0], ["Cd", "3a", 0, 0, 0.1963], ["Cd", "3a", 0, 0, 0.4019], ["Cd", "3a", 0, 0, 0.5982], ["Zn", "3a", 0, 0, 0.7988], ["S", "3a", 0, 0, 0.0503], ["S", "3a", 0, 0, 0.2467], ["S", "3a", 0, 0, 0.4524], ["S", "3a", 0, 0, 0.6485], ["S", "3a", 0, 0, 0.8451]]}}, "notes_on_the_results": {"notes": ["Through their 4 S, Cd1 and Cd4 each share corners with 12 Cd (Cd–S–Cd 108 to 111°). Through their 4 S, Cd2 and Cd3 each share corners with 9 Cd (Cd–S–Cd 107 to 111°) and 3 Zn. Through its 4 S, Zn shares corners with 6 Cd and 6 Zn (Zn–S–Zn 113°).", "No moments survive from a start with parallel spins.", "The band gap is direct, at Γ."]}, "run_times": {"relaxation_and_ground_state": ["The learned potential PET-MAD, first guess at the structure, which DFT may not use (10 atoms): 10 s on 4 vCPUs (Intel Xeon).", "r²SCAN single point, 2 runs (10 atoms): 22 s (196 k-points) and 25 s (49 k-points, spin-polarised) on 4 vCPUs (Intel Xeon).", "r²SCAN relaxation (10 atoms, 49 k-points, 4 steps): 9 s on 4 vCPUs (AMD EPYC 9R45).", "r²SCAN single point with band energies, 2 runs (10 atoms, 49 k-points): 10 s (bands at 3 k-points) and 23 s (bands at 28 k-points) on 4 vCPUs (Intel Xeon).", "Together these used 6.6 vCPU-minutes."]}}